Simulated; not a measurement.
{"formula": "LaYRu4", "space_group": "R3m", "property": "Mössbauer parameters", "of": {"nucleus": "99Ru"}, "method": {"name": "r²SCAN", "program": "dft", "known_error": "In our tests its isomer shifts missed 11 measured ones by 0.06 mm/s on average, of a range of 1.9."}, "notes": ["The parameters are for atoms at rest. Velocities are for the γ ray of 89.4 keV. The coupling is eQVzz, for the excited level's tabulated quadrupole moment Q of +231 mb (Stone, IAEA, INDC(NDS)-0833, 2021). A site's number counts its element's sites in the structure's order.", "The hyperfine field rests on the calculated magnetic order, leaves out its orbital and dipolar parts, which can be as large, and isn't given as a value. In our tests on two oxides, with parallel spins, it was 0.9 and 2.9 times the measured one.", "The isomer shift is against Ru metal, from the density at the nucleus by a straight line that is fitted to the measured shifts of 11 sites. Four of those are complex ions, which we calculated in salts of our own choice. We haven't compared this nucleus's calculated couplings with measured ones.", "The gradients are those of the magnetic state, whose order, uneven filling of the orbitals or slight distortion can give a site a gradient or an asymmetry that the structure's symmetry forbids."], "caution": "The crystal's structure or ground state is in some doubt; see the notes after the results.", "values": {"sites": {"Ru1": {"isomer_shift_mm_per_s": 0.14, "quadrupole_coupling_mm_per_s": -0.32, "Vzz_1e21_V_per_m2": -4.14, "asymmetry": 0, "Vzz_axis": "along c", "contact_hyperfine_field_T": null}, "Ru2": {"isomer_shift_mm_per_s": 0.13, "quadrupole_coupling_mm_per_s": -0.19, "Vzz_1e21_V_per_m2": -2.52, "asymmetry": 0.08, "Vzz_axis": "at 32° to its shortest bond (to Ru)", "contact_hyperfine_field_T": null}}, "mean_isomer_shift_mm_per_s": 0.13}, "structure": {"cell": {"a": 5.398, "c": 13.108}, "sites": [["La", "3a", 0, 0, 0], ["Y", "3a", 0, 0, 0.2511], ["Ru", "3a", 0, 0, 0.638], ["Ru", "9b", 0.1611, 0.8389, 0.4612]], "relaxed_in": "r²SCAN", "starting_structure": "a calculated one from the Alexandria database"}, "ground_state": {"method": "r²SCAN", "program": "dft", "energy_above_hull_meV_per_atom": 77, "magnetic_order": "antiferromagnetic", "kind_of_order_is_decided_in_this_method": false}, "notes_on_the_results": {"notes": ["At Ru1, a coarser mesh of k-points changes the quadrupole coupling by 0.03 mm/s.", "At Ru1 the calculation gives a contact hyperfine field of size 0.6 T.", "At Ru2, a coarser mesh of k-points changes the quadrupole coupling by 0.03 mm/s.", "At Ru2 the calculation gives a contact hyperfine field of size 4.1 T.", "By Löwdin's projections, Ru1's d orbitals hold 7.29 electrons, and dxy + dx²−y² − (dxz + dyz)/2 − dz² is +0.23, with z along the axis of Vzz; Ru2's d orbitals hold 7.30 electrons, and dxy + dx²−y² − (dxz + dyz)/2 − dz² is +0.28, with z along the axis of Vzz. These counts move charge from anions to cations, so they compare only between sites with like neighbours, and to about 0.03 electron. A positive imbalance makes Vzz more positive, but uneven p orbitals, which aren't counted, often outweigh it.", "The remaining notes are on the crystal's structure and ground state.", "The crystal's relaxation began in space group F-43m with 6 atoms in the primitive cell, and didn't keep that symmetry.", "The magnetic order is undecided, since the lowest states are too close to rank with confidence. DFT often gives a metal weak moments that the real one lacks, so this one's may not be real."]}, "run_times": {"this_property": ["r²SCAN single point with electric field gradients, 2 runs (12 atoms, spin-polarised): 42 s (500 k-points) and 53 s (864 k-points) on 16 vCPUs (AMD EPYC).", "r²SCAN single point (12 atoms, 512 k-points, spin-polarised): 55 s on 16 vCPUs (AMD EPYC).", "Together these used 40 vCPU-minutes."]}}